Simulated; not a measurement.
{"formula": "Cu3SnF8", "space_group": "C222", "property": "relaxed structure and formation energy", "method": {"name": "r²SCAN", "program": "dft", "known_error": "On oxides and halides in our tests, it missed measured formation enthalpies by 0.07 eV per atom and volumes by 1% on average. Its competing phases and elements may have used any of our builds. Put on one zero, their energies agreed within 0.13 meV per atom in nine of ten, but about one magnetic run in fifty ended in another state."}, "notes": ["A learned potential took the relaxation's first steps, and DFT finished it. No distortion of lower symmetry was looked for, except any that an order of spins or orbitals brings, so the crystal may be unstable against one.", "The values with spin–orbit coupling rest on a further run, with no atom moved and the spins started along c. All the others leave it out.", "The hull is built from a list of measured and predicted phases of these elements, in the same method. Most of those were relaxed by a learned potential and then loosely by DFT, which in a few left the potential's cell as it was.", "In our tests the cohesive energies of 22 transition metals missed by 0.4 eV per atom on average, and a compound carries its elements' errors in proportion.", "The states at the Fermi level are averaged over about 0.1 eV.", "A label such as Cu1 counts that element's sites, in the structure's order.", "The formation energy is relative to fcc Cu, grey Sn and F₂ molecules.", "Our list of phases has no other structure of this formula, so none was compared.", "Without a U, r²SCAN can turn an insulating oxide or halide with moments into a metal.", "r²SCAN can give a metal moments that are too large, or that the real one lacks, and can choose the wrong order."], "caution": "Some of these results are doubtful; see the notes after them.", "values": {"formation_energy_eV_per_atom": -1.888, "energy_above_hull_meV_per_atom": 154, "cohesive_energy_eV_per_atom": 3.72, "band_gap_eV": 0.0, "states_at_fermi_level_per_eV_per_atom": 0.53, "unenhanced_sommerfeld_coefficient_mJ_per_K2_per_mol_of_atoms": 1.26, "density_g_per_cm3": 4.46, "volume_Å3_per_atom": 14.32, "magnetic_order": "ferromagnetic", "kind_of_order_is_decided_in_this_method": false, "net_moment_μB_per_formula_unit": 1.0, "formation_energy_with_spin_orbit_eV_per_atom": -1.886, "band_gap_with_spin_orbit_eV": 0.0, "states_at_fermi_level_with_spin_orbit_per_eV_per_atom": 0.53, "dimensions_of_bonding": 3, "is_polar": false, "nearest_neighbours_Å": {"Cu–F": 1.94, "Sn–F": 1.97}, "neighbours": {"Cu1": "6 F (2 at 1.94 and 4 at 2.24 Å, the nearest two 180° apart) [CuF₆ octahedron, uneven bonds, angles 75 to 106°]", "Cu2": "6 F (2 at 2.04, 2 at 2.29 and 2 at 2.33 Å, the nearest two 91° apart) [CuF₆ octahedron, uneven bonds, angles 71 to 112°]", "Sn": "6 F (4 at 1.97 and 2 at 2.00 Å) [SnF₆ octahedron, angles 85 to 95°]", "F1": "3 Cu (1 at 1.94 and 2 at 2.04 Å)", "F2": "1 Sn at 2.00 Å and 2 Cu at 2.29 Å", "F3": "1 Sn at 1.97 Å and 2 Cu at 2.24 and 2.33 Å"}, "shortest_distances_of_other_pairs_Å": {"Cu–Cu": 3.16, "Cu–Sn": 3.2}, "lowest_mixture_of_other_formulas": [{"formula": "CuSnF6", "space_group": "P-1", "share_of_atoms": 0.667, "formation_energy_eV_per_atom": -2.376, "structure_is_from": "the Materials Project"}, {"formula": "CuF2", "space_group": "P2_1/c", "share_of_atoms": 0.25, "formation_energy_eV_per_atom": -1.833, "structure_is_from": "the Materials Project"}, {"formula": "Cu", "share_of_atoms": 0.083}], "energy_above_that_mixture_meV_per_atom": 154}, "structure": {"cell": {"a": 5.421, "b": 9.894, "c": 6.408}, "sites": [["Cu", "2a", 0, 0, 0], ["Cu", "4k", 0.25, 0.25, 0.7779], ["Sn", "2d", 0, 0, 0.5], ["F", "4g", 0, 0.1959, 0], ["F", "4h", 0, 0.2025, 0.5], ["F", "8l", 0.2506, 0.4827, 0.7221]], "relaxed_in": "r²SCAN", "before_relaxation": {"source": "a calculated one from the Alexandria database", "space_group": "C222", "cell": {"a": 5.487, "b": 10.067, "c": 6.509}, "sites": [["Cu", "2a", 0, 0, 0], ["Cu", "4k", 0.25, 0.25, 0.7786], ["Sn", "2d", 0, 0, 0.5], ["F", "4g", 0, 0.1951, 0], ["F", "4h", 0, 0.2023, 0.5], ["F", "8l", 0.2492, 0.4808, 0.7217]]}}, "notes_on_the_results": {"notes": ["Through its 6 F, Cu1 shares edges with 4 Cu and 2 Sn. Through its 6 F, Cu2 shares edges with 2 Cu and 2 Sn, and corners with 4 Cu (Cu–F–Cu 150 to 156°). Through its 6 F, Sn shares edges with 6 Cu.", "The magnetic order is undecided, since the lowest states are too close to rank with confidence."]}, "run_times": {"relaxation_and_ground_state": ["The learned potential PET-MAD, first guess at the structure, which DFT may not use (12 atoms): 10 s on 4 vCPUs (AMD EPYC).", "r²SCAN single point, 6 runs (12 atoms): from 14 s (144 k-points, light settings) to 29 s (180 k-points, spin-polarised, light settings) on 4 vCPUs (AMD EPYC), summing to 2.3 min.", "r²SCAN single point, 11 runs (spin-polarised): from 11 s (12 atoms, 144 k-points, light settings) to 69 s (24 atoms, 288 k-points) on 16 vCPUs, summing to 4.6 min.", "r²SCAN relaxation (12 atoms, 240 k-points, spin-polarised, 7 steps): 26 s on 16 vCPUs (AMD EPYC).", "r²SCAN single point with band energies, 2 runs (12 atoms, 576 k-points, spin-polarised): 26 s (bands at 8 k-points) and 44 s (bands at 207 k-points) on 16 vCPUs (AMD EPYC).", "r²SCAN single point with density of states (12 atoms, 135 k-points, 1,080-point k-mesh for the density of states, spin-polarised): 28 s on 16 vCPUs (AMD EPYC).", "r²SCAN+SOC single point with density of states (12 atoms, 135 k-points, 1,080-point k-mesh for the density of states): 76 s on 16 vCPUs (AMD EPYC).", "Together these used 2.3 vCPU-hours."]}}